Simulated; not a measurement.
{"formula": "La4CoZn3", "space_group": "P4/mmm", "property": "magnetic ground state among collinear orders", "method": {"name": "r²SCAN", "program": "dft", "known_error": "On metals of V to Ni other than oxides and halides in our tests, it told rightly whether a magnet has a net moment or is an antiferromagnet in 82 of 96, made strong magnets' net moments 14% too large on average, and gave moments to 13 of 22 that have no magnetic order. Its competing phases and elements may have used any of our builds. Put on one zero, their energies agreed within 0.13 meV per atom in nine of ten, but about one magnetic run in fifty ended in another state."}, "notes": ["The moments are spins alone, and a site's is that within a sphere whose radius is about 0.4 of its atom's shortest bond.", "A label such as La1 counts that element's sites, in the structure's order.", "Moments that are too large can reverse the polarisation's sign, as they do in iron.", "r²SCAN puts the magnetic metals Cr, Fe and Co too low in energy beside many of their compounds, so one that has been made can seem unstable, most of all where that element is among its competing phases.", "In our tests r²SCAN made most magnetic metals' net moments too large, a few by over half. A weak moment can be several times too large, and even a large one may not be real."], "caution": "Some of these results are doubtful; see the notes after them.", "values": {"magnetic_order": "ferromagnetic", "kind_of_order_is_decided_in_this_method": true, "net_moment_μB_per_formula_unit": 1.09, "magnetisation_T": 0.062, "site_moments_μB": {"La1": -0.16, "La2": 0.05, "Co": 1.62}, "spin_polarisation_at_fermi_level_percent": -1, "list_of_orders": [{"order": "parallel spins", "energy_meV_per_magnetic_atom": 0}, {"order": "spins opposed in none of the Co–Co pairs at 3.69 Å and all at 15.02 Å", "energy_meV_per_magnetic_atom": 1.4}, {"order": "spins opposed in 1/4 of the Co–Co pairs at 3.69 Å and none at 15.02 Å", "energy_meV_per_magnetic_atom": 46}, {"order": "spins opposed in half of the Co–Co pairs at 3.69 Å and none at 15.02 Å", "energy_meV_per_magnetic_atom": 102}, {"order": "spins opposed in all of the Co–Co pairs at 3.69 Å and none at 15.02 Å", "energy_meV_per_magnetic_atom": 199}]}, "structure": {"cell": {"a": 3.695, "c": 15.022}, "sites": [["La", "2g", 0, 0, 0.115], ["La", "2g", 0, 0, 0.3732], ["Co", "1c", 0.5, 0.5, 0], ["Zn", "1d", 0.5, 0.5, 0.5], ["Zn", "2h", 0.5, 0.5, 0.2455]], "relaxed_in": "r²SCAN", "starting_structure": "a calculated one from the Alexandria database"}, "ground_state": {"method": "r²SCAN", "program": "dft", "energy_above_hull_meV_per_atom": 34}, "notes_on_the_results": {"notes": ["By their coarse meshes of k-points, the list's energies can be several meV off.", "The polarisation is averaged over about 0.1 eV, and is negative since it favours the minority spin.", "This is the lowest state found from eight collinear starts. The list's distances and energies, per Co, are from rougher runs with fewer k-points, on the structure relaxed from parallel spins. With the full k-points, and relaxed only where that promised a gain, the best other state lies 4.8 meV per Co higher. The list leaves out further states, from +103 up."]}}